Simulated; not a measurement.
{"formula": "Zr4AlC2", "space_group": "Cmcm", "property": "optical response and colour of a metal", "method": {"name": "r²SCAN", "program": "dft", "known_error": "In our tests on 21 metals, its reflectance near 633 nm missed the measured one by 4 percentage points in the median, but by 19 to 28 in copper, TiN and AuAl₂, and in an earlier test by 38 in VN."}, "notes": ["The spectrum is that of independent particles, without local fields or spin–orbit coupling. The free electrons' damping isn't calculated, but taken as 0.1 eV. The transitions between bands are smeared by 0.1 eV, and their lifetimes, which would smooth peaks and dips, are left out.", "A reflectance is a flat surface's at normal incidence, and the colour is that of its mirror reflection in daylight. They and ε are means over polarisations. The film is free-standing and has that mean ε, and the sunlight is AM1.5G. The sphere is far smaller than the wavelength, and a value for a range is a mean over photon energy.", "The lowest plasmon is taken as the first energy at which ε₁ rises through zero with an ε₂ under 2, or under 5 if that zero is sharp. The strongest peak of energy loss can lie far higher. Over 8 eV ε₁ often grazes zero, so the plasmon can be many eV wide, and another zero could have counted. Its energy hasn't been tested against measurement."], "values": {"unscreened_plasma_energy_of_free_electrons_eV": 3.35, "least_unscreened_plasma_energy_over_polarisations_eV": 2.54, "polarisation_of_plasmon_and_onset": "along a", "lowest_plasmon_eV": 17.77, "interband_onset_eV": null, "reflectance_percent": {"450 nm": 43, "550 nm": 44, "633 nm": 42, "650 nm": 42}, "permittivity_at_633_nm": {"ε1": 5.6, "ε2": 13}, "interband_ε2": {"0.5 eV": 35, "0.75 eV": 31, "1 eV": 21, "1.25 eV": 18, "1.5 eV": 16, "2 eV": 13, "3 eV": 13, "5 eV": 8.7}, "colour_CIELAB": {"L*": 72, "a*": -2, "b*": 0, "C*": 2}, "sunlight_absorbed_by_an_opaque_piece_percent": 51, "daylight_through_a_10_nm_film_percent": 30, "width_of_hyperbolic_range_eV": 0.0, "absorption_of_a_small_sphere_in_water_um2_per_um3": {"400 to 700 nm": 14, "700 to 1350 nm": 7.0}, "mean_interband_ε2_from_800_to_2500_nm": 24}, "structure": {"cell": {"a": 3.425, "b": 11.425, "c": 11.982}, "sites": [["Zr", "4a", 0, 0, 0], ["Zr", "4c", 0, 0.4199, 0.25], ["Zr", "8f", 0, 0.261, 0.6051], ["Al", "4c", 0, 0.1098, 0.25], ["C", "8f", 0, 0.3637, 0.0598]], "relaxed_in": "r²SCAN", "starting_structure": "a calculated one from the Alexandria database"}, "ground_state": {"method": "r²SCAN", "program": "dft", "energy_above_hull_meV_per_atom": 62, "magnetic_order": "none"}, "notes_on_the_results": {"notes": ["The free electrons' plasma energy is 3.35 eV (4.4 along a, 2.8 along b and 2.5 along c). The plasmon is given for light polarised along a, where the crystal conducts best. That polarisation's ε₁ first rises through zero at 1.20 eV, but with an ε₂ of 20 that is too damped to count as a plasmon. The lowest zero that is sharp, or has little loss, is the plasmon at 17.77 eV.", "For light polarised along a, the ε₂ of the transitions between bands is already over 1 at 0.3 eV, the lowest energy that is looked at, so no onset is given. A clear window, in which it stays under 1 just above the plasmon, is looked for only where the plasmon lies under 5 eV.", "At 633 nm, depending on the polarisation, it reflects 46% along a, 38% along b and 42% along c, a contrast of 7 points by the unrounded values.", "The absorption of a small sphere of it in water has no strong, clear peak between 0.5 and 5 eV, but rises to 48 μm² per μm³ by 5 eV. The sphere's plasmon needs ε₁ near −3.5 and a small ε₂.", "From 5.10 eV to 7.19 eV, ε₁ is negative for one polarisation and positive for another, and that is the widest of several such stretches. But to count as hyperbolic it has to be larger in size than ε₂ in both, and no such range is 0.05 eV wide. Within that stretch it comes nearest at 5.48 eV, where ε is 0.35 + 8.3i along a, −1.4 + 8.4i along b and 2.0 + 7.7i along c."]}, "run_times": {"this_property": ["r²SCAN single point with independent-particle optics (14 atoms, 324 k-points, 110 empty bands): 9.2 min on 16 vCPUs (AMD EPYC)."]}}